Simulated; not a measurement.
{"formula": "AgMo(SO4)2", "space_group": "C2/m", "property": "band gap and magnetic moments under pressure", "method": {"name": "r²SCAN+U (U = 2.7 eV on Mo), from cells of slightly less and more volume with the shape and atoms relaxed, at 0 K", "program": "dft", "known_error": "In our tests of r²SCAN on nine mostly stiff crystals without moments, the gap's dE/d ln V was on average 1.0 eV from the measured one and its dE/dP 7 meV per GPa, though a soft crystal's error per GPa can be many times that, and those tests say nothing of a magnet's slopes."}, "notes": ["The remaining notes are on the crystal's structure and ground state.", "The gap in r²SCAN+U may be too narrow, but a U on Mo or W can also open a gap in a crystal that is really a metal.", "r²SCAN+U can choose the wrong magnetic order, or give one to a crystal that really has none."], "caution": "Some of these results are doubtful; see the notes after them.", "values": {"gap_slope_with_pressure_meV_per_GPa": null, "gap_slope_with_log_volume_eV": null, "least_direct_gap_slope_with_log_volume_eV": 0.63, "log_moment_slope_with_log_volume": 0.0, "hydrostatic_bulk_modulus_GPa": 31.3}, "structure": {"cell": {"a": 8.206, "b": 5.316, "c": 7.377, "beta": 90.01}, "sites": [["Ag", "2a", 0, 0, 0], ["Mo", "2c", 0, 0, 0.5], ["S", "4i", 0.3586, 0, 0.7225], ["O", "4i", 0.2503, 0, 0.5619], ["O", "4i", 0.276, 0, 0.8949], ["O", "8j", 0.0336, 0.2726, 0.2916]], "relaxed_in": "r²SCAN+U (U = 2.7 eV on Mo)", "starting_structure": "a calculated one from the Alexandria database"}, "ground_state": {"method": "r²SCAN+U", "program": "dft", "energy_above_hull_meV_per_atom": 0, "band_gap_eV": 3.97, "magnetic_order": "antiferromagnetic"}, "notes_on_the_results": {"notes": ["With 2% less and more volume (steps of 0.02 in ln V), and the shape and atoms relaxed, in the same magnetic order, the pressure changes by +0.69 and −0.56 GPa, which is a bulk modulus of 31.3 GPa. Each 1% of volume changes a by 0.40%, b by 0.05% and c by 0.55%, and the angles too.", "The r²SCAN+U gap changes by −2 meV when squeezed and by −11 meV when stretched. Those make no single slope, as the bottom of the conduction bands moves to another k-point when stretched. The squeezed side alone gives a dE/d ln V of 0.12 eV and the stretched side −0.57, and neither counts as a result.", "The least direct gap changes by −9 meV when squeezed and by +16 meV when stretched, so its dE/d ln V is 0.63 eV and its dE/dP is −20.3 meV per GPa. The two sides differ, so that slope is rough.", "The integral of the spin density's size, which is 0.26 μB per atom, changes by −0.01% when squeezed and by 0.00% when stretched, so d ln m/d ln V is 0.00.", "A slope of under 1 eV in the volume is within the method's error, so even its sign is unsure.", "The remaining notes are on the crystal's structure and ground state.", "The crystal's relaxation began in space group P-3m1 with 12 atoms in the primitive cell, and didn't keep that symmetry."]}, "run_times": {"this_property": ["r²SCAN+U relaxation in a fixed cell, 11 runs (24 atoms, 128 k-points, spin-polarised): from 79 s to 4.4 min (both of those: 7 steps) on 16 vCPUs (Intel Xeon), summing to 24 min.", "r²SCAN+U single point with band energies, 3 runs (24 atoms, 128 k-points, bands at 67 k-points, spin-polarised): 60 to 94 s each on 16 vCPUs (Intel Xeon), summing to 3.6 min.", "Together these used 7.4 vCPU-hours."]}}